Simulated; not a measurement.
{"material": "amorphous Zn₇₈W₁₅In₇ oxide", "nominal_atomic_percent": {"In": 3.0, "O": 57.17, "W": 6.42, "Zn": 33.4}, "how_its_cells_were_made": "The learned potential PET-MAD-S 1.6 cooled 6 melts of about 101 atoms (starting temperature 2200 to 2300 K) at 49 to 51 K/ps, with its pressure corrected to DFT's, to 45% of their starting temperature, and then to 300 K in a few ps. VASP, in r²SCAN+rVV10 without spin, then relaxed each glass's atoms and volume at 0 K. Springs kept the hot anions from pairing. So fast a quench leaves more disorder than a real glass has, and the composition may really crystallise or unmix.", "cells": 6, "density": {"method": "The volume that VASP's r²SCAN+rVV10 gave after the learned potential's quench.", "known_error": "It was 4% from the measured density (root mean square) in 45 oxide glasses and dense films.", "g_per_cm3": 6.23}, "thermal_conductivity": {"method": "Calculated by the harmonic theory of Allen and Feldman, in r²SCAN+rVV10 without spin, by our plane-wave PAW DFT code. That relaxed each cell's atoms again at its volume, to 0.003 eV/Å, and found its force constants by perturbation theory, at 500 eV and Γ. They were interpolated to 4×4×4 wavevectors, with the long-ranged forces of the Born charges. A mode's diffusivity sums its couplings to the others by the heat flux, and we gave that sum's delta function a Gaussian's standard deviation of 0.9 to 0.94 meV, which is four spacings of the lower half of the modes. The modes have Bose–Einstein statistics, and the structure is frozen at every temperature. Anharmonicity, the long free paths of sound waves, any electrons' heat and a film's interfaces are left out.", "known_error": "It usually reads low, and it failed its check on films. For about 55 bulk oxide glasses at room temperature, it gave a median 0.8 of the measured value, and 0.65 to 1.1 for eight in ten. About a quarter of those were measured as diffusivities, which we multiplied by our own heat capacities. For 19 oxide and nitride films the median was 0.8 too, but that range was 0.5 to 1.6, and it predicted the changes between one laboratory's films no better than assuming none. In–Zn and In–Ga–Zn oxides read 0.45 to 0.75, and no oxide of Hf or Zr could be checked. Other temperatures are nearly unchecked, and the cold values can be much lower still, as Si₃N₄'s was at 100 K.", "numerical_tests": "In tests on three to fourteen oxide cells each, other k-points, a higher cutoff or HSE06 moved the value at 300 K by under 2%. Twice the atoms moved Al₂O₃'s by 2%, and SiO₂'s by −1 ± 8%. VASP's force constants, with our own sum, agreed within 3% in two cells.", "cautions": ["Some of these results are doubtful; see the notes after them."], "at_300_k_w_per_m_k": 0.709, "its_standard_error_over_the_cells": 0.01, "by_cell_at_300_k_w_per_m_k": {"1": 0.682, "2": 0.722, "3": 0.75, "4": 0.692, "5": 0.661, "6": 0.744}, "thermal_diffusivity_at_300_k_mm2_per_s": 0.268, "by_temperature_w_per_m_k": {"100 K": 0.427, "150 K": 0.543, "200 K": 0.62, "250 K": 0.673, "300 K": 0.709, "400 K": 0.753, "500 K": 0.777, "600 K": 0.791}, "notes_on_the_results": {"cautions": ["In cell 6, some interpolated modes away from Γ are imaginary, and are left out."]}}, "minimum_thermal_conductivity": {"method": "Cahill and Pohl's formula, for comparison, with the speeds of sound from Voigt's averages of VASP's r²SCAN+rVV10 elastic constants. For those a learned potential proposed how the ions follow a strain.", "known_error": "For about 75 oxides and nitrides, the value at 300 K was a median 1.0 times the measured one, and 0.7 to 1.6 for eight in ten. Such cells' Young's moduli average about a fifth under the measured ones, so the speeds are probably a tenth low.", "longitudinal_and_transverse_speeds_km_per_s": [4.56, 2.23], "at_300_k_w_per_m_k": 0.86, "at_high_temperature_w_per_m_k": 0.94}, "thermodynamics": {"method": "Our harmonic sums over the same r²SCAN+rVV10 modes of our DFT code, at constant volume.", "known_error": "They weren't checked against measurements. They leave out anharmonicity, expansion, the glass transition and the configurational entropy.", "heat_capacity_j_per_g_k": {"100 K": 0.205, "150 K": 0.287, "200 K": 0.348, "250 K": 0.392, "300 K": 0.424, "400 K": 0.465, "500 K": 0.488, "600 K": 0.502}, "vibrational_entropy_at_300_k_j_per_k_and_mole_of_atoms": 23.2, "zero_point_energy_mev_per_atom": 61.8}, "vibrations": {"method": "Our sums over the same harmonic r²SCAN+rVV10 modes and Allen–Feldman diffusivities of our DFT code, with the cells pooled. A participation ratio is 1 where all atoms share a mode's energy equally.", "known_error": "They weren't checked against measurements. In four cells of various glasses, VASP's wavenumbers agreed within about 5 cm⁻¹ (root mean square). So small a cell describes the lowest band poorly, and overstates a localised mode's participation ratio.", "columns": ["per cent of the modes", "their mean diffusivity in mm²/s", "per cent of the conductivity at 300 K", "their mean participation ratio at Γ", "per cent of the infrared intensity at Γ, by the Born charges of every cell"], "by_wavenumber_per_cm": {"0 to 50": [2.6, 0.647, 8.0, 0.18, 0.3], "50 to 100": [11.4, 0.378, 20.2, 0.31, 1.3], "100 to 150": [13.3, 0.333, 20.4, 0.35, 2.4], "150 to 200": [9.5, 0.307, 13.1, 0.38, 3.6], "200 to 250": [8.3, 0.25, 9.0, 0.39, 4.0], "250 to 300": [7.1, 0.177, 5.2, 0.34, 6.7], "300 to 350": [6.1, 0.185, 4.4, 0.27, 10.1], "350 to 400": [6.3, 0.2, 4.6, 0.26, 12.2], "400 to 450": [5.8, 0.197, 3.9, 0.24, 10.7], "450 to 500": [5.8, 0.189, 3.5, 0.2, 9.1], "500 to 550": [5.4, 0.172, 2.7, 0.17, 6.5], "550 to 600": [5.0, 0.149, 2.0, 0.15, 5.5], "600 to 650": [3.9, 0.142, 1.3, 0.12, 5.9], "650 to 700": [2.4, 0.149, 0.8, 0.08, 4.6], "700 to 750": [1.5, 0.129, 0.4, 0.08, 4.0], "750 to 800": [1.4, 0.171, 0.4, 0.08, 4.8], "800 to 850": [1.3, 0.134, 0.3, 0.07, 3.3], "850 to 900": [1.3, 0.054, 0.1, 0.04, 3.3], "900 to 950": [1.0, 0.029, 0.0, 0.04, 1.1], "950 to 1000": [0.5, 0.005, 0.0, 0.03, 0.5]}}, "dielectric_response": {"method": "Perturbation theory in r²SCAN+rVV10 by our DFT code, on a shifted 2×2×2 mesh, with the ions' part from the harmonic modes at Γ. One soft mode can dominate that part in a cell, so these are medians over every cell.", "known_error": "These weren't themselves checked against measurements. In 356 oxide cells both constants were a median 2% above those of a method in VASP, whose static constant erred by about 25% against measured oxides. That one was 1.6 to 1.8 times too high for five of nine films with much La or Zr, and only 0.4 to 0.6 of the four highest measured constants, those of Nb₂O₅, SrTa₂O₆, LaLuO₃ and a bismuth borate.", "electronic_dielectric_constant": 4.27, "static_dielectric_constant": 15.8, "mean_born_charges_e": {"In": 3.37, "O": -2.08, "W": 5.57, "Zn": 2.19}}, "run_times": ["r²SCAN+rVV10 relaxation, perturbation theory with a field and Allen–Feldman sums in our DFT code, 6 runs (100 to 102 atoms): 574 to 673 s each on 16 vCPUs (AMD EPYC)."]}